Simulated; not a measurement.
{"formula": "Ca2Y3Se6", "space_group": "C2/m", "property": "Bader charges", "method": {"name": "r²SCAN+rVV10, with Bader's analysis of the density", "program": "our DFT code", "known_error": "In our tests on over 100 crystals, our DFT code's and VASP's mean charges of an element differed by 0.01 e in the median, and by about 0.3 e at most, in perchlorates, where our DFT code's match a calculation with all the electrons."}, "notes": ["A Bader charge is not an oxidation state: in a salt it's usually smaller, and in an alloy it also counts how the atoms share the space.", "Our own script averages the atoms' charges, and gives any maximum of the density on a bond between two like atoms of a non-metal or metalloid to those atoms.", "Electrons between the atoms, as in an electride, count as an atom's unless the density has a maximum there."], "values": {"mean_charges_e": {"Ca": 1.47, "Y": 1.89, "Se": -1.43}, "mean_basin_volumes_Å3": {"Ca": 13.7, "Y": 15.4, "Se": 36.3}}, "structure": {"cell": {"a": 7.057, "b": 12.215, "c": 7.166, "beta": 109.07}, "sites": [["Ca", "4g", 0, 0.1672, 0], ["Y", "2c", 0, 0, 0.5], ["Y", "4h", 0, 0.3348, 0.5], ["Se", "4i", 0.2516, 0, 0.2558], ["Se", "8j", 0.2466, 0.1671, 0.7422]], "relaxed_in": "r²SCAN+rVV10", "starting_structure": "a calculated one from the Alexandria database"}, "ground_state": {"method": "r²SCAN+rVV10", "program": "our DFT code", "energy_above_hull_meV_per_atom": 3, "magnetic_order": "none"}, "run_times": {"this_property": ["Our DFT code, r²SCAN+rVV10 single point with Bader charges (11 atoms, 288 k-points): 19 s on 16 vCPUs (AMD EPYC)."]}}